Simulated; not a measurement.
{"formula": "Pb2Cu7(AsO4)6", "space_group": "P-1", "property": "magnetic ground state among collinear orders", "method": {"name": "r²SCAN", "program": "dft", "known_error": "On insulators without a U in our tests, it told rightly whether a magnet has a net moment or is an antiferromagnet in 124 of 135, missed measured ordered moments by 0.4 μB on average, and gave an order to 9 of 22 that really have none. Its competing phases and elements may have used any of our builds. Put on one zero, their energies agreed within 0.13 meV per atom in nine of ten, but about one magnetic run in fifty ended in another state."}, "notes": ["The moments are spins alone, and a site's is that within a sphere whose radius is about 0.4 of its atom's shortest bond.", "A label such as Cu1 counts that element's sites, in the structure's order.", "The values with spin–orbit coupling rest on a further run, with no atom moved and the spins started along c. All the others leave it out."], "caution": "Some of these results are doubtful; see the notes after them.", "structure": {"cell": {"a": 5.173, "b": 8.353, "c": 11.285, "alpha": 90.33, "beta": 90.59, "gamma": 93.33}, "sites": [["Pb", "2i", 0.4997, 0.5394, 0.3306], ["Cu", "1a", 0, 0, 0], ["Cu", "1e", 0.5, 0.5, 0], ["Cu", "1f", 0.5, 0, 0.5], ["Cu", "2i", 0.0188, 0.7191, 0.8342], ["Cu", "2i", 0.0357, 0.0806, 0.6792], ["As", "2i", 0.027, 0.6607, 0.1147], ["As", "2i", 0.0347, 0.7298, 0.5521], ["As", "2i", 0.4821, 0.0811, 0.2201], ["O", "2i", 0.109, 0.3402, 0.3216], ["O", "2i", 0.1199, 0.7816, 0.9983], ["O", "2i", 0.127, 0.7481, 0.2422], ["O", "2i", 0.1835, 0.9173, 0.5803], ["O", "2i", 0.1874, 0.2481, 0.5553], ["O", "2i", 0.1977, 0.492, 0.1025], ["O", "2i", 0.2303, 0.0968, 0.1236], ["O", "2i", 0.2693, 0.609, 0.5138], ["O", "2i", 0.2925, 0.0469, 0.8156], ["O", "2i", 0.291, 0.3947, 0.8788], ["O", "2i", 0.328, 0.0229, 0.3495], ["O", "2i", 0.3766, 0.7294, 0.7749]], "relaxed_in": "r²SCAN", "starting_structure": "a calculated one from the Materials Project"}, "values": {"magnetic_order": "ferrimagnetic", "kind_of_order_is_decided_in_this_method": true, "net_moment_μB_per_formula_unit": 1.0, "magnetisation_T": 0.024, "site_moments_μB": {"Cu1": 0.7, "Cu2": 0.68, "Cu3": -0.67, "Cu4": -0.68, "Cu5": 0.68, "O1": -0.07, "O3": 0.07, "O6": 0.06, "O9": 0.04, "O10": 0.07, "O12": -0.05}, "with_spin_orbit": {"sizes_of_spin_moments_μB": {"Cu": 0.68}, "net_spin_moment_μB_per_formula_unit": 1.0}, "without_it_on_the_same_k_points": {"sizes_of_spin_moments_μB": {"Cu": 0.68}, "net_spin_moment_μB_per_formula_unit": 1.0}, "list_of_orders": [{"order": "the ground state's order (spins opposed in all of the Cu1–Cu4 pairs at 2.97 Å, all of the Cu4–Cu5 pairs at 3.49 Å, all of the bridged Cu2–Cu4 pairs at 3.69 Å and none of the Cu1–Cu2 pairs at 4.79 Å)", "energy_meV_per_magnetic_atom": -9.7}, {"order": "spins opposed in all of the Cu1–Cu4 pairs at 2.97 Å, all of the Cu4–Cu5 pairs at 3.49 Å, none of the bridged Cu2–Cu4 pairs at 3.69 Å and all of the Cu1–Cu2 pairs at 4.79 Å", "energy_meV_per_magnetic_atom": -9.6}, {"order": "spins opposed in half of the Cu1–Cu4 pairs at 2.97 Å, half of the Cu4–Cu5 pairs at 3.49 Å, half of the bridged Cu2–Cu4 pairs at 3.69 Å and none of the Cu1–Cu2 pairs at 4.79 Å", "energy_meV_per_magnetic_atom": -7.9}, {"order": "parallel spins", "energy_meV_per_magnetic_atom": 0}]}, "ground_state": {"method": "r²SCAN", "program": "dft", "energy_above_hull_meV_per_atom": 0}, "notes_on_the_results": {"notes": ["By their coarse meshes of k-points, the list's energies can be several meV off.", "Spins are opposed in all of the Cu1–Cu4 pairs at 3.00 Å and in all of the Cu3–Cu5 pairs at 3.25 Å.", "This is the lowest state found from 57 collinear starts. The list's distances and energies, per Cu, are from rougher runs with fewer k-points, on the structure relaxed from parallel spins. With the two compared states relaxed and with the full k-points, this state lies 10.7 meV per Cu below parallel spins. The list leaves out further states, from −7.7 up.", "Without a U, the gap in r²SCAN of a compound with moments on an open d shell can be several times too narrow."]}}